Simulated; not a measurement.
{"material": "amorphous HfSiO₄", "defect": "interstitial Au", "method": "These results are calculated by density functional theory, in the hybrid HSE06 unless a key names another functional. The film is modelled by 6 periodic cells, with no surface, which were chosen from 8 for a low energy, a wide gap and few dangling bonds. First the learned potential PET-MAD-S 1.6 quenched them from the melt at about 70 K/ps, with springs to keep hot anions from pairing. r²SCAN then aged each by keeping whichever of over 100 local disturbances lowered it, and r²SCAN+rVV10 relaxed it to zero stress. Plain r²SCAN then relaxed its atoms once more. Each site is a random hollow of a cell. The film only relaxes about the defect, and isn't melted or annealed with it, so an impurity that was there during growth may be bonded otherwise. The search can move the defect by a bond or more, and to another place at each charge. Our plane-wave PAW DFT code relaxed each charge at fixed volume and spin, first in r²SCAN (500 eV) from distorted starts and from the neighbouring charges' structures, and then in HSE06 (450 eV) from the best of those, at Γ. Spin–orbit coupling and zero-point motion are left out. Charged cells have Kumagai and Oba's correction, and vertical levels that of Gake et al., both in our own code, with the film's dielectric constants from perturbation theory in r²SCAN, at Γ in one to three of its cells.", "known_error": "In our tests, mostly on vacancies, H and main-group guests in oxides and nitrides, a site's thermodynamic level in HSE06 moved by 0.05 eV in VASP at the same structures (root mean square), by 0.2 in a cell four times as large, and by 0.2 with 60% more starts, which moved a mean of six sites by 0.1. Most hardly moved, and a few by 1 eV or more. Those starts moved HSE06's vertical levels by 0.4 eV, and formation energies in both HSE06 and r²SCAN by 0.2, apart from two sites in Si₃N₄. Where we compared them, HSE06's gaps of such cells lay from about 1.5 eV under measured ones (SiO₂ and AlN) to about 1 over (Nb₂O₅), so whether a level near an edge is in a real film's gap isn't settled.", "check_against_measurements": "In HSE06, eleven vertical levels in amorphous oxides were 0.9 eV from measured absorption, photoemission and detrapping energies (root mean square), which misses our bar of 0.6, though an absorption also has the attraction that these leave out. The error in a change was 1.2 eV, against 2.1 for predicting none. HSE06's thermodynamic levels in two silicate glasses failed against redox potentials in melts: under 80% of pairs were in order, and changes were worse than predicting none. A melt compensates each charge and these cells don't, and the errors follow the defect's charge, by about 1 eV for each unit.", "definitions": "A level is the Fermi level at which two relaxed charges are equal in energy, whatever barrier lies between them. A vertical level keeps the atoms of its first charge, and has no attraction between electron and hole. Each method's edges are its own highest filled and lowest empty levels of the same cell with nothing added. They can be tail states, and they and the film's own traps can lie on the miscoordinated atoms that a fast quench leaves. U is the level at which a charge gains an electron less that at which it loses one. It is given only at sites where every carrier is on or beside the defect, and the spin on the Au changes in both steps with no bond between anions made or broken, so its mean needn't be the difference of the mean levels. A carrier counts as spread if under about half of it lies in a sphere of 15 atoms' volume. So small a cell can't hold a shallow, hydrogen-like state. A state with no unpaired electron is spin-restricted. Each method has its own state of each charge, which is the lowest that it found, except that one with a spread carrier has to be 0.7 eV lower to count, and one with a carrier trapped elsewhere 0.5 eV. Charges that weren't tried can be lower, as the film itself can trap further carriers. A bond is any contact within 0.45 Å of the covalent radii's sum that no third atom bridges at over 80°. Formation energies have the Fermi level at the method's own valence edge, and exchange atoms with fcc Au. They leave out what the glass itself gained, where undoing the defect shows a gain. If the Au held all the change, its formal valence would be the charge. An atom's spin or share is that in its Voronoi cell.", "charges_tried": ["+3", "+2", "+1", "0", "−1"], "site": "3 of 6", "place_angstrom": [4.61, 1.57, 2.28], "the_host_cells_atoms_by_number_of_bonds_in_r2scan": {"Hf": {"5": 3, "6": 9, "7": 6}, "O": {"2": 35, "3": 35, "4": 2}, "Si": {"4": 18}}, "structure_before_relaxing_made_from_the_r2scan_host": {"lattice_angstrom": [[11.518, -0.113, 0.34], [-0.113, 11.461, 0.199], [0.34, 0.199, 11.289]], "positions_angstrom": {"Hf1": [7.66, 9.2, 2.18], "Hf2": [6.88, 6.23, 3.73], "Hf3": [9.66, 10.24, 7.6], "Hf4": [7.88, 3.55, 4.8], "Hf5": [10.28, 5.76, 9.98], "Hf6": [1.87, 8.16, 2.47], "Hf7": [10.61, 1.58, 5.61], "Hf8": [9.3, 8.92, 10.45], "Hf9": [7.27, 6.75, 11.38], "Hf10": [7.3, 0.22, 5.04], "Hf11": [2.53, 3.62, 5.85], "Hf12": [1.2, 1.51, 1.29], "Hf13": [2.42, 6.29, 8.42], "Hf14": [11.29, 7.45, 7.28], "Hf15": [5.84, 5.38, 6.86], "Hf16": [1.48, 0.86, 7.5], "Hf17": [9.59, 0.59, 2.69], "Hf18": [4.98, 1.98, 6.75], "O19": [6.54, 9.59, 6.0], "O20": [5.34, 0.03, 6.17], "O21": [5.98, 5.49, 8.83], "O22": [7.21, 1.67, 10.68], "O23": [5.86, 9.75, 2.57], "O24": [10.62, 7.07, 11.47], "O25": [10.53, 7.1, 2.91], "O26": [0.44, 6.56, 8.76], "O27": [6.72, 6.99, 5.91], "O28": [11.37, 9.42, 6.47], "O29": [9.76, 3.47, 5.84], "O30": [6.53, 2.09, 5.36], "O31": [7.47, 4.14, 2.76], "O32": [2.27, 10.68, 8.38], "O33": [4.5, 3.94, 6.6], "O34": [4.78, 9.69, 8.24], "O35": [9.92, 5.5, 7.9], "O36": [4.1, 11.14, 3.84], "O37": [10.92, 6.75, 5.5], "O38": [9.6, 9.0, 1.24], "O39": [0.94, 3.48, 1.36], "O40": [8.79, 10.44, 9.35], "O41": [4.07, 6.64, 6.83], "O42": [8.59, 7.06, 9.86], "O43": [3.47, 5.2, 9.66], "O44": [3.64, 10.18, 10.57], "O45": [4.86, 0.98, 9.79], "O46": [3.94, 9.11, 5.83], "O47": [4.98, 6.28, 3.23], "O48": [0.95, 9.36, 3.75], "O49": [2.9, 8.11, 9.14], "O50": [2.88, 7.24, 4.4], "O51": [5.47, 6.03, 11.29], "O52": [6.28, 4.71, 4.91], "O53": [9.72, 2.86, 8.24], "O54": [4.51, 0.02, 1.01], "O55": [0.67, 8.42, 0.95], "O56": [7.76, 8.18, 4.07], "O57": [0.88, 2.35, 5.79], "O58": [3.36, 9.27, 2.07], "O59": [7.47, 6.99, 1.95], "O60": [11.11, 0.34, 1.5], "O61": [1.78, 7.71, 6.72], "O62": [3.01, 4.6, 4.2], "O63": [3.63, 1.87, 4.95], "O64": [3.06, 2.02, 7.4], "O65": [8.87, 5.54, 4.36], "O66": [5.37, 3.51, 10.48], "O67": [1.83, 4.95, 7.04], "O68": [8.08, 4.77, 0.2], "O69": [8.18, 10.69, 3.71], "O70": [2.5, 6.3, 2.16], "O71": [0.56, 1.94, 8.87], "O72": [9.82, 1.42, 10.4], "O73": [8.67, 0.18, 6.36], "O74": [10.49, 8.63, 8.75], "O75": [10.81, 3.91, 10.33], "O76": [2.63, 1.03, 11.13], "O77": [8.84, 8.62, 6.59], "O78": [10.95, 2.26, 3.45], "O79": [10.83, 11.32, 4.65], "O80": [7.52, 8.84, 11.43], "O81": [8.19, 11.25, 1.25], "O82": [11.07, 0.33, 7.19], "O83": [8.67, 1.66, 4.22], "O84": [1.79, 11.28, 5.4], "O85": [9.98, 4.26, 1.9], "O86": [8.54, 2.22, 1.32], "O87": [6.26, 2.34, 8.23], "O88": [11.47, 4.84, 3.86], "O89": [7.74, 4.32, 6.9], "O90": [2.12, 1.01, 2.9], "Si91": [3.19, 7.68, 5.93], "Si92": [7.57, 8.34, 5.68], "Si93": [10.4, 6.05, 4.17], "Si94": [11.27, 3.71, 2.73], "Si95": [9.3, 4.13, 7.3], "Si96": [10.69, 7.78, 1.45], "Si97": [8.47, 3.89, 1.51], "Si98": [5.95, 2.17, 9.79], "Si99": [3.33, 9.64, 9.08], "Si100": [4.42, 10.41, 2.42], "Si101": [5.05, 9.92, 6.68], "Si102": [5.02, 5.05, 10.07], "Si103": [3.41, 5.94, 3.43], "Si104": [0.46, 10.37, 4.87], "Si105": [4.0, 0.22, 10.91], "Si106": [8.57, 1.3, 11.39], "Si107": [2.99, 0.63, 4.18], "Si108": [10.66, 2.5, 9.55], "Au109": [4.61, 1.57, 2.28]}}, "gap_in_hse06_ev": 6.04, "gap_in_r2scan_ev": 4.88, "levels": [{"charges": "+3/+2", "above_valence_edge_in_hse06_ev": 0.94, "below_conduction_edge_in_hse06_ev": 5.1, "above_valence_edge_in_r2scan_ev": 0.25}, {"charges": "+2/+1", "above_valence_edge_in_hse06_ev": 1.01, "below_conduction_edge_in_hse06_ev": 5.03, "above_valence_edge_in_r2scan_ev": 0.29}, {"charges": "+1/0", "above_valence_edge_in_hse06_ev": 3.3, "below_conduction_edge_in_hse06_ev": 2.74, "above_valence_edge_in_r2scan_ev": 2.44}, {"charges": "0/−1", "above_valence_edge_in_hse06_ev": 3.11, "below_conduction_edge_in_hse06_ev": 2.93, "above_valence_edge_in_r2scan_ev": 2.2}, {"charges": "+1/−1", "above_valence_edge_in_hse06_ev": 3.21, "below_conduction_edge_in_hse06_ev": 2.83, "above_valence_edge_in_r2scan_ev": 2.32}], "vertical_levels": [{"from_charge": "+3", "to_charge": "+2", "above_valence_edge_in_hse06_ev": 2.63, "below_conduction_edge_in_hse06_ev": 3.4}, {"from_charge": "+2", "to_charge": "+3", "above_valence_edge_in_hse06_ev": -0.63, "below_conduction_edge_in_hse06_ev": 6.67, "notes_on_hse06": ["Here it lies within the valence band."]}, {"from_charge": "+2", "to_charge": "+1", "above_valence_edge_in_hse06_ev": 3.02, "below_conduction_edge_in_hse06_ev": 3.01}, {"from_charge": "+1", "to_charge": "+2", "above_valence_edge_in_hse06_ev": -0.33, "below_conduction_edge_in_hse06_ev": 6.37, "notes_on_hse06": ["Here it lies within the valence band."]}, {"from_charge": "+1", "to_charge": "0", "above_valence_edge_in_hse06_ev": 5.63, "below_conduction_edge_in_hse06_ev": 0.41}, {"from_charge": "0", "to_charge": "+1", "above_valence_edge_in_hse06_ev": 1.36, "below_conduction_edge_in_hse06_ev": 4.68}, {"from_charge": "0", "to_charge": "−1", "above_valence_edge_in_hse06_ev": 4.3, "below_conduction_edge_in_hse06_ev": 1.74}, {"from_charge": "−1", "to_charge": "0", "above_valence_edge_in_hse06_ev": 1.89, "below_conduction_edge_in_hse06_ev": 4.14}], "u_by_charge_in_hse06_ev": {"+2": 0.07, "+1": 2.3, "0": -0.19}, "states_in_hse06": [{"charge": "+3", "unpaired_electrons": 0, "carriers": "on or beside the defect", "lowest_of_the_charges_tried_at_fermi_levels": "below 0.94 eV", "formation_energy_in_r2scan_ev": -0.37, "correction_included_in_hse06_ev": 2.53, "bonds_of_the_added_Au": "O at 1.97, O at 1.99, O at 2.01, O at 2.01 Å", "unpaired_electrons_tried_in_either_method": [0, 2], "starts": {"HSE06": 1, "r²SCAN": 16}, "largest_force_ev_per_angstrom": 0.02, "relaxed_positions_of_atoms_that_moved_over_0.15_angstrom": {"Hf11": [2.48, 3.52, 6.07], "Hf12": [1.2, 1.53, 1.04], "Hf18": [5.06, 1.88, 7.26], "O22": [7.11, 1.59, 10.92], "O23": [5.87, 9.86, 2.4], "O30": [6.32, 2.16, 5.28], "O33": [4.58, 3.81, 6.85], "O36": [4.13, 11.23, 3.7], "O45": [4.88, 1.13, 9.57], "O54": [4.46, 0.13, 0.86], "O57": [0.85, 2.34, 5.94], "O60": [11.05, 0.47, 1.42], "O62": [3.32, 4.49, 4.2], "O63": [3.42, 1.95, 4.64], "O76": [2.63, 1.13, 10.83], "O84": [1.77, 11.28, 5.24], "O87": [6.53, 2.46, 8.41], "O90": [2.06, 0.85, 2.62], "Si98": [6.06, 2.25, 9.93], "Si100": [4.42, 10.49, 2.25], "Si105": [4.0, 0.32, 10.74], "Si107": [2.9, 0.56, 3.94], "Au109": [4.89, 3.25, 4.38]}}, {"charge": "+2", "unpaired_electrons": 1, "carriers": "on or beside the defect", "lowest_of_the_charges_tried_at_fermi_levels": "above 0.94 eV and below 1.01 eV", "formation_energy_in_r2scan_ev": -0.12, "correction_included_in_hse06_ev": 1.32, "bonds_of_the_added_Au": "O at 2.07, O at 2.09, O at 2.20, O at 2.32 Å", "atoms_with_most_spin": [{"atom": "Au109", "spin": 0.55}, {"atom": "O62", "spin": 0.15, "from_the_added_atom_angstrom": 2.2, "bonds": "Si at 1.64, Hf at 2.14, Au at 2.20 Å"}, {"atom": "O30", "spin": 0.11, "from_the_added_atom_angstrom": 2.3, "bonds": "Hf at 2.12, Hf at 2.15, Hf at 2.19, Au at 2.32 Å"}], "other_minima": [{"uncorrected_energy_over_this_in_hse06_ev": 0.27, "unpaired_electrons": 1}], "unpaired_electrons_tried_in_either_method": [1], "starts": {"HSE06": 2, "r²SCAN": 14}, "largest_force_ev_per_angstrom": 0.035, "relaxed_positions_of_atoms_that_moved_over_0.15_angstrom": {"Hf11": [2.51, 3.54, 5.98], "Hf12": [1.18, 1.5, 1.06], "Hf18": [5.12, 1.94, 7.11], "O22": [7.14, 1.62, 10.88], "O23": [5.86, 9.84, 2.42], "O33": [4.58, 3.85, 6.74], "O45": [4.89, 1.09, 9.62], "O54": [4.45, 0.12, 0.88], "O60": [11.02, 0.47, 1.4], "O62": [3.17, 4.59, 4.24], "O63": [3.35, 1.94, 4.58], "O64": [3.09, 1.93, 7.27], "O76": [2.62, 1.1, 10.86], "O84": [1.74, 11.26, 5.26], "O87": [6.49, 2.46, 8.39], "O90": [2.01, 0.74, 2.62], "Si98": [6.03, 2.23, 9.92], "Si100": [4.41, 10.47, 2.27], "Si105": [4.0, 0.3, 10.76], "Si107": [2.86, 0.54, 3.95], "Au109": [4.9, 3.24, 4.14]}}, {"charge": "+1", "unpaired_electrons": 0, "carriers": "on or beside the defect", "lowest_of_the_charges_tried_at_fermi_levels": "above 1.01 eV and below 3.21 eV", "formation_energy_in_r2scan_ev": 0.16, "correction_included_in_hse06_ev": 0.44, "bonds_of_the_added_Au": "O at 2.13, O at 2.16 Å", "unpaired_electrons_tried_in_either_method": [0, 2], "starts": {"HSE06": 1, "r²SCAN": 15}, "largest_force_ev_per_angstrom": 0.048, "relaxed_positions_of_atoms_that_moved_over_0.15_angstrom": {"Hf2": [6.8, 6.4, 3.83], "Hf5": [10.46, 5.71, 10.08], "Hf8": [9.05, 9.03, 10.37], "Hf9": [7.33, 6.57, 11.47], "Hf12": [1.17, 1.56, 1.12], "Hf17": [9.79, 0.6, 2.86], "Hf18": [5.16, 1.97, 6.96], "O20": [5.32, 0.11, 6.04], "O22": [7.16, 1.56, 10.78], "O24": [10.9, 6.42, 11.85], "O25": [10.48, 7.23, 3.04], "O29": [9.83, 3.6, 5.78], "O30": [6.7, 2.14, 5.61], "O31": [7.13, 3.57, 2.78], "O34": [4.81, 9.84, 8.19], "O36": [4.04, 11.07, 3.71], "O37": [10.79, 6.65, 5.58], "O38": [9.54, 8.63, 1.02], "O39": [0.7, 3.48, 1.28], "O40": [8.54, 10.42, 9.13], "O42": [8.8, 6.95, 10.1], "O49": [3.03, 8.12, 9.05], "O53": [9.87, 2.81, 8.06], "O58": [3.34, 9.25, 1.91], "O63": [3.68, 1.96, 4.57], "O64": [3.15, 1.91, 7.2], "O65": [8.76, 5.54, 4.23], "O68": [7.88, 4.46, 0.36], "O69": [8.14, 10.83, 3.5], "O72": [9.74, 1.32, 10.21], "O75": [10.71, 3.79, 10.31], "O76": [2.63, 1.12, 10.96], "O78": [11.09, 2.22, 3.61], "O80": [7.36, 8.65, 11.38], "O81": [8.2, 10.77, 0.73], "O85": [9.64, 3.87, 2.23], "O86": [8.52, 1.81, 1.32], "O87": [6.44, 2.43, 8.36], "O90": [2.09, 0.95, 2.7], "Si96": [10.69, 7.54, 1.45], "Si97": [8.23, 3.46, 1.56], "Si100": [4.39, 10.38, 2.27], "Si106": [8.58, 1.02, 11.27], "Si107": [2.97, 0.61, 3.99], "Au109": [5.23, 2.72, 3.32]}}, {"charge": "0", "unpaired_electrons": 1, "carriers": "on or beside the defect", "formation_energy_in_r2scan_ev": 2.61, "bonds_of_the_added_Au": "Hf at 3.02 Å", "atoms_with_most_spin": [{"atom": "Au109", "spin": 0.6}], "unpaired_electrons_tried_in_either_method": [1], "starts": {"HSE06": 1, "r²SCAN": 20}, "largest_force_ev_per_angstrom": 0.015, "relaxed_positions_of_atoms_that_moved_over_0.15_angstrom": {"O30": [6.64, 2.1, 5.54], "O36": [3.95, 10.99, 3.85], "Au109": [5.83, 1.78, 2.82]}}, {"charge": "−1", "unpaired_electrons": 0, "carriers": "on or beside the defect", "lowest_of_the_charges_tried_at_fermi_levels": "above 3.21 eV", "formation_energy_in_r2scan_ev": 4.8, "correction_included_in_hse06_ev": -0.12, "bonds_of_the_added_Au": "Hf at 2.73, Hf at 3.11 Å", "unpaired_electrons_tried_in_either_method": [0], "starts": {"HSE06": 1, "r²SCAN": 13}, "largest_force_ev_per_angstrom": 0.014, "relaxed_positions_of_atoms_that_moved_over_0.15_angstrom": {"Hf7": [10.48, 1.51, 5.85], "Hf12": [1.07, 1.5, 1.42], "Hf17": [9.5, 0.7, 2.62], "O30": [6.79, 2.09, 5.75], "O31": [7.6, 4.25, 2.68], "O36": [3.9, 10.98, 3.88], "O39": [1.01, 3.51, 1.22], "O45": [4.69, 1.1, 9.95], "O53": [9.86, 2.81, 8.01], "O60": [11.06, 0.19, 1.61], "O66": [5.32, 3.6, 10.62], "O72": [9.67, 1.45, 10.22], "O75": [10.66, 3.93, 10.19], "O76": [2.48, 0.89, 11.3], "O78": [10.88, 2.33, 3.07], "O79": [10.92, 11.44, 4.79], "O82": [11.07, 0.24, 7.37], "O83": [8.86, 1.63, 4.38], "O85": [10.05, 4.44, 1.65], "O86": [8.64, 2.34, 1.17], "O87": [6.13, 2.39, 8.37], "O88": [11.44, 4.85, 3.71], "O90": [2.07, 1.11, 3.02], "Si94": [11.29, 3.8, 2.5], "Si97": [8.53, 4.0, 1.38], "Si98": [5.82, 2.24, 9.92], "Au109": [6.2, 1.64, 2.89]}}]}